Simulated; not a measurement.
{"material": "ZrGe₂ on Cd₂SeTe(001)", "family": "semiconductors under one contact", "design": {"semiconductor": "Cd2SeTe", "face": "(001)", "contact": "ZrGe2"}, "name": "ZrGe₂ on Cd₂SeTe(001)", "semiconductor": "Cd2SeTe", "semiconductor_face": "(001)", "contact": "ZrGe2", "contact_structure": "C49", "contact_space_group": "Cmcm", "spin": "none, so any magnetic order is left out", "terminating_element": null, "segregated_element": null, "method": "Periodic cells of alternating semiconductor and contact, each with two interfaces and its own orientation of the contact, which takes the strain. The learned potential PET-MAD chose each cell's endings and arrangement. Our DFT code then relaxed all but the semiconductor's middle in r²SCAN (PAW, 480 eV). A barrier joins r²SCAN's Fermi level to the bulk's HSE06 band edges through the electrostatic potential in that middle, with spin–orbit coupling in the valence edge. It and the interface energy are means of the cell's two interfaces. The interface energy is against the bulk semiconductor and the strained contact, whose strain energy is the learned potential's, at the chemical potentials given, which are in the middle of any range that is left free, and against the pure element for any added atoms. That with no reservoir has each cell at the potentials that favour it least, of those that the two crystals allow with the difference between the two mixed elements held as given. A relaxation has settled once its forces are under 0.12 eV/Å and the next step promises under 0.03 eV, or once they are under 0.35 eV/Å and two steps have gained under 0.03 eV.", "check_against_measurements": {"summary": "The calculated electron barriers were compared with 84 published values, for cleanly laid metals and a few silicides on 16 semiconductors, and their difference between two semiconductors under one contact was 0.42 eV off (root mean square), or 0.38 eV without two partly finished cases. Diamond, SiC, GaN and ZnO were then set aside, as their barriers had been 0.6 to 1.2 eV off in separate checks of changing the contact, and on the other eleven it was 0.30 eV off, against 0.58 eV for predicting none, with barriers that were 0.16 eV too low on average, and nearly 0.4 eV on ZnS, ZnTe and CdTe. The difference between two contacts on one III–V crystal was worse than predicting none, and so was that between two nitrides or other such compounds on Si or Ge. On Ge, counting a later comparison, six of the seven contacts that were calculated under 0.35 eV measure 0.49 to 0.60. The ordered alloys, InAs, GaSb, AlSb, AlP, BP, BAs, BeTe, CdSe, the polar faces of CdS, compound contacts on any of these but Si and Ge, hole barriers, interface energies and the effect of changing the face are unchecked.", "properties": {"electron barrier": {"bar": "missed, with an error in a change of 0.42 eV, against a bar of 0.40 and 1.50 for predicting no change, once two partly finished cases are counted", "least_change_taken_as_resolved": "0.45 eV"}}, "failed": {"a barrier's change between two contacts on one III–V crystal": "an error in a change of 0.22 eV, against a bar of 0.40 and 0.17 for predicting no change", "a barrier's change between two nitrides or other such compounds on Si or Ge": "an error in a change of 0.36 eV, against a bar of 0.40 and 0.26 for predicting no change"}}, "notes": ["every interface is clean and at 0 K; the search lets the outer 3 to 4 Å of each crystal mix, which for a reactive metal can take up most or all of the contact, as that may be only 11 Å thick", "the search is short and can miss the lowest arrangement, and the barriers have no image lowering or band bending", "the k-mesh is shifted to leave out the zone's centre, so states at a band's very edge aren't sampled; a negative barrier means that the Fermi level lies in the band, and its size is rough", "VASP supplied the band edges' small steps from the k-mesh to the true extrema, and the spin–orbit shift", "the two mixed elements' chemical potentials differ as the energies of formation of CdSe and CdTe do, or as nearly as the contact allows", "Cd₂SeTe is an ordered crystal, which stands for the alloy with equal parts", "a parent compound's calculated gap is 0.2 to 0.4 eV too narrow, so this crystal's is probably narrower than the real alloy's"], "caution": "Some of these results are doubtful; see the notes after them.", "electron_barrier_eV": -0.12, "hole_barrier_eV": 1.21, "hse06_band_gap_eV": 1.1, "interface_energy_J_per_m2": 0.14, "interface_energy_with_no_reservoir_J_per_m2": 0.93, "values_are": "means over the cells", "cells_without_a_result": 0, "barrier_standard_error_eV": 0.18, "barrier_standard_error_is": "from the difference between a cell's two interfaces", "chemical_potentials_against_the_elements_eV": {"Cd": -0.55, "Se": -0.95, "Te": -0.55, "Zr": -0.94, "Ge": -0.47}, "cells": [{"contact_face": "(010)", "contact_strains_percent": [6.7, 5.7], "area_angstrom2": 81.0, "formula": "Cd36Ge40Se21Te20Zr26", "electron_barrier_eV": -0.17, "hole_barrier_eV": 1.27, "interface_energy_J_per_m2": 0.32, "rough_electron_barriers_at_the_semiconductors_upper_and_lower_faces_from_the_field_in_its_middle_eV": [-0.27, -0.07], "k_mesh": [4, 4, 1], "largest_force_eV_per_angstrom": 0.071, "relaxation_settled": true, "thickest_mixed_layer_angstrom": 0.1, "contact_atoms": 66, "contact_atoms_over_3.6_angstrom_from_the_semiconductors": 50, "structure_from_the_learned_potential": {"lattice_angstrom": [[9.0, 0.0, 0.0], [0.0, 9.002, 0.0], [-3.518, -1.951, 46.775]], "species": ["Zr", "Zr", "Zr", "Zr", "Zr", "Ge", "Ge", "Ge", "Ge", "Ge", "Ge", "Ge", "Ge", "Ge", "Ge", "Zr", "Zr", "Zr", "Zr", "Zr", "Se", "Se", "Se", "Zr", "Cd", "Se", "Cd", "Cd", "Cd", "Te", "Te", "Te", "Te", "Cd", "Cd", "Cd", "Cd", "Se", "Se", "Se", "Se", "Cd", "Cd", "Cd", "Cd", "Te", "Te", "Te", "Te", "Cd", "Cd", "Cd", "Cd", "Se", "Se", "Se", "Se", "Cd", "Cd", "Cd", "Cd", "Te", "Te", "Te", "Te", "Cd", "Cd", "Cd", "Cd", "Se", "Se", "Se", "Se", "Cd", "Cd", "Cd", "Cd", "Te", "Te", "Te", "Te", "Cd", "Cd", "Cd", "Cd", "Se", "Se", "Se", "Se", "Cd", "Cd", "Cd", "Se", "Cd", "Te", "Te", "Te", "Te", "Zr", "Zr", "Zr", "Zr", "Zr", "Ge", "Ge", "Ge", "Ge", "Ge", "Ge", "Ge", "Ge", "Ge", "Ge", "Zr", "Zr", "Zr", "Zr", "Zr", "Ge", "Ge", "Ge", "Ge", "Ge", "Ge", "Ge", "Ge", "Ge", "Ge", "Zr", "Zr", "Zr", "Zr", "Zr", "Ge", "Ge", "Ge", "Ge", "Ge", "Ge", "Ge", "Ge", "Ge", "Ge"], "cartesian_positions_angstrom": [[7.883, 5.232, -19.011], [4.226, 3.388, -18.984], [0.675, 1.611, -18.98], [2.468, 7.029, -18.96], [6.04, 8.815, -18.948], [6.971, 2.509, -18.378], [5.139, 6.167, -18.317], [8.777, 7.894, -18.283], [1.605, 4.32, -18.246], [3.281, 0.696, -18.168], [8.712, 3.363, -16.68], [5.087, 1.79, -16.598], [7.014, 6.965, -16.568], [3.499, 5.345, -16.472], [1.384, 8.781, -16.389], [6.089, 4.352, -16.247], [7.688, 0.673, -16.136], [0.829, 5.996, -16.121], [2.371, 2.545, -15.994], [4.206, 8.152, -15.913], [6.273, 8.541, -14.016], [1.52, 4.278, -13.966], [2.858, 0.799, -13.916], [5.23, 1.947, -13.881], [8.379, 2.533, -13.812], [6.218, 4.432, -13.627], [2.858, 6.686, -13.561], [6.694, 6.643, -12.024], [2.362, 2.49, -11.676], [0.263, 6.776, -11.152], [4.166, 6.747, -10.949], [8.794, 2.242, -10.907], [4.95, 2.25, -10.872], [9.012, 4.627, -9.348], [8.972, 8.873, -9.314], [4.461, 8.977, -9.231], [4.529, 4.562, -9.2], [6.74, 8.983, -7.814], [6.792, 4.524, -7.809], [2.211, 0.007, -7.807], [2.243, 4.49, -7.819], [6.75, 6.751, -6.324], [6.75, 2.25, -6.324], [2.25, 6.751, -6.324], [2.25, 2.25, -6.324], [0.0, 6.751, -4.631], [0.0, 2.25, -4.631], [4.5, 6.751, -4.631], [4.5, 2.25, -4.631], [0.0, 0.0, -2.94], [0.0, 4.501, -2.94], [4.5, 0.0, -2.94], [4.5, 4.501, -2.94], [6.75, 9.002, -1.47], [6.75, 4.501, -1.47], [2.25, 0.0, -1.47], [2.25, 4.501, -1.47], [6.75, 6.751, 0.0], [6.75, 2.25, 0.0], [2.25, 6.751, 0.0], [2.25, 2.25, 0.0], [0.0, 6.751, 1.693], [0.0, 2.25, 1.693], [4.5, 6.751, 1.693], [4.5, 2.25, 1.693], [0.0, 0.0, 3.384], [0.0, 4.501, 3.384], [4.5, 0.0, 3.384], [4.5, 4.501, 3.384], [6.75, 9.002, 4.854], [6.75, 4.501, 4.854], [2.25, 0.0, 4.854], [2.25, 4.501, 4.854], [6.75, 6.751, 6.324], [6.75, 2.25, 6.324], [2.25, 6.751, 6.324], [2.25, 2.25, 6.324], [-0.005, 6.717, 8.012], [0.001, 2.274, 8.032], [4.507, 6.747, 8.03], [4.492, 2.271, 8.034], [0.078, 8.975, 9.642], [4.453, 9.007, 9.692], [4.378, 4.518, 9.728], [0.059, 4.52, 9.747], [6.797, 0.08, 11.142], [6.715, 4.462, 11.169], [2.242, 8.758, 11.203], [2.224, 4.632, 11.364], [2.198, 2.183, 11.472], [6.337, 6.783, 12.402], [6.822, 2.277, 12.658], [3.992, 6.907, 13.643], [3.305, 4.748, 14.902], [8.801, 3.215, 14.926], [5.234, 1.56, 14.986], [1.5, 8.673, 15.089], [7.142, 6.858, 15.15], [4.354, 7.863, 16.156], [2.457, 2.27, 16.223], [7.934, 0.595, 16.283], [6.252, 4.114, 16.285], [0.679, 5.98, 16.285], [5.196, 5.966, 18.237], [2.572, 6.839, 18.247], [4.315, 3.279, 18.264], [1.644, 4.158, 18.283], [3.437, 0.588, 18.314], [6.134, 8.672, 18.322], [7.951, 5.048, 18.349], [0.721, 1.474, 18.345], [7.042, 2.374, 18.359], [8.828, 7.769, 18.352], [7.005, 6.866, 20.491], [1.642, 8.665, 20.486], [8.843, 3.262, 20.525], [5.225, 1.456, 20.494], [3.44, 5.065, 20.446], [7.937, 0.555, 21.184], [2.542, 2.368, 21.172], [0.742, 5.97, 21.155], [6.126, 4.169, 21.162], [4.33, 7.761, 21.156], [6.13, 8.668, 22.836], [0.745, 1.466, 22.842], [7.938, 5.076, 22.827], [4.337, 3.274, 22.84], [2.54, 6.866, 22.828], [7.042, 2.371, 23.493], [1.637, 4.181, 23.509], [8.837, 7.764, 23.496], [5.234, 5.972, 23.505], [3.431, 0.558, 23.509], [5.243, 1.456, 25.642], [8.833, 3.27, 25.654], [7.03, 6.86, 25.653], [3.43, 5.076, 25.648], [1.626, 8.666, 25.658], [7.935, 0.565, 25.659], [2.532, 2.381, 25.66], [0.736, 5.983, 25.675], [6.156, 4.174, 25.662], [4.336, 7.767, 25.67]]}, "structure_relaxed_in_r2scan": {"lattice_angstrom": [[9.0, 0.0, 0.0], [0.0, 9.002, 0.0], [-3.48, -1.939, 46.739]], "species": ["Zr", "Zr", "Zr", "Zr", "Zr", "Ge", "Ge", "Ge", "Ge", "Ge", "Ge", "Ge", "Ge", "Ge", "Ge", "Zr", "Zr", "Zr", "Zr", "Zr", "Se", "Se", "Se", "Zr", "Cd", "Se", "Cd", "Cd", "Cd", "Te", "Te", "Te", "Te", "Cd", "Cd", "Cd", "Cd", "Se", "Se", "Se", "Se", "Cd", "Cd", "Cd", "Cd", "Te", "Te", "Te", "Te", "Cd", "Cd", "Cd", "Cd", "Se", "Se", "Se", "Se", "Cd", "Cd", "Cd", "Cd", "Te", "Te", "Te", "Te", "Cd", "Cd", "Cd", "Cd", "Se", "Se", "Se", "Se", "Cd", "Cd", "Cd", "Cd", "Te", "Te", "Te", "Te", "Cd", "Cd", "Cd", "Cd", "Se", "Se", "Se", "Se", "Cd", "Cd", "Cd", "Se", "Cd", "Te", "Te", "Te", "Te", "Zr", "Zr", "Zr", "Zr", "Zr", "Ge", "Ge", "Ge", "Ge", "Ge", "Ge", "Ge", "Ge", "Ge", "Ge", "Zr", "Zr", "Zr", "Zr", "Zr", "Ge", "Ge", "Ge", "Ge", "Ge", "Ge", "Ge", "Ge", "Ge", "Ge", "Zr", "Zr", "Zr", "Zr", "Zr", "Ge", "Ge", "Ge", "Ge", "Ge", "Ge", "Ge", "Ge", "Ge", "Ge"], "cartesian_positions_angstrom": [[7.839, 5.201, -19.048], [4.199, 3.37, -19.012], [0.652, 1.598, -19.008], [2.441, 7.028, -18.971], [6.008, 8.818, -18.963], [6.919, 2.503, -18.399], [5.128, 6.122, -18.345], [8.739, 7.903, -18.337], [1.548, 4.308, -18.34], [3.283, 0.696, -18.237], [8.724, 3.379, -16.688], [5.093, 1.773, -16.611], [7.013, 6.964, -16.545], [3.482, 5.308, -16.462], [1.431, 8.802, -16.416], [6.091, 4.333, -16.201], [7.714, 0.714, -16.159], [0.776, 5.991, -16.185], [2.461, 2.613, -15.998], [4.24, 8.143, -15.952], [6.273, 8.496, -14.026], [1.512, 4.306, -13.961], [2.909, 0.823, -13.912], [5.288, 1.903, -13.883], [8.434, 2.477, -13.843], [6.226, 4.39, -13.59], [2.98, 6.658, -13.625], [6.73, 6.614, -12.024], [2.302, 2.532, -11.732], [0.29, 6.778, -11.104], [4.193, 6.757, -10.933], [8.738, 2.241, -10.864], [4.891, 2.268, -10.86], [9.015, 4.622, -9.323], [8.971, 8.884, -9.287], [4.45, 8.994, -9.229], [4.54, 4.571, -9.193], [6.729, 8.982, -7.789], [6.796, 4.528, -7.776], [2.209, 0.008, -7.776], [2.253, 4.489, -7.793], [6.75, 6.751, -6.324], [6.75, 2.25, -6.324], [2.25, 6.751, -6.324], [2.25, 2.25, -6.324], [0.0, 6.751, -4.631], [0.0, 2.25, -4.631], [4.5, 6.751, -4.631], [4.5, 2.25, -4.631], [0.0, 0.0, -2.94], [0.0, 4.501, -2.94], [4.5, 0.0, -2.94], [4.5, 4.501, -2.94], [6.75, 9.002, -1.47], [6.75, 4.501, -1.47], [2.25, 0.0, -1.47], [2.25, 4.501, -1.47], [6.75, 6.751, 0.0], [6.75, 2.25, 0.0], [2.25, 6.751, 0.0], [2.25, 2.25, 0.0], [0.0, 6.751, 1.693], [0.0, 2.25, 1.693], [4.5, 6.751, 1.693], [4.5, 2.25, 1.693], [0.0, 0.0, 3.384], [0.0, 4.501, 3.384], [4.5, 0.0, 3.384], [4.5, 4.501, 3.384], [6.75, 9.002, 4.854], [6.75, 4.501, 4.854], [2.25, 0.0, 4.854], [2.25, 4.501, 4.854], [6.75, 6.751, 6.324], [6.75, 2.25, 6.324], [2.25, 6.751, 6.324], [2.25, 2.25, 6.324], [-0.007, 6.718, 8.004], [-0.002, 2.265, 8.024], [4.508, 6.754, 8.03], [4.493, 2.272, 8.03], [0.076, 8.97, 9.662], [4.469, 9.013, 9.717], [4.379, 4.521, 9.745], [0.042, 4.515, 9.748], [6.805, 0.054, 11.155], [6.715, 4.452, 11.168], [2.248, 8.78, 11.206], [2.205, 4.67, 11.336], [2.169, 2.212, 11.535], [6.326, 6.759, 12.456], [6.862, 2.264, 12.686], [3.962, 6.911, 13.661], [3.368, 4.83, 15.143], [8.831, 3.209, 14.923], [5.257, 1.586, 14.997], [1.502, 8.705, 15.09], [7.149, 6.865, 15.174], [4.371, 7.882, 16.172], [2.467, 2.262, 16.285], [7.952, 0.589, 16.313], [6.25, 4.11, 16.325], [0.688, 6.012, 16.32], [5.2, 5.968, 18.261], [2.572, 6.861, 18.261], [4.329, 3.262, 18.289], [1.632, 4.153, 18.304], [3.455, 0.57, 18.342], [6.142, 8.657, 18.335], [7.971, 5.052, 18.354], [0.716, 1.489, 18.366], [7.049, 2.369, 18.372], [8.827, 7.784, 18.372], [7.028, 6.857, 20.476], [1.649, 8.665, 20.476], [8.843, 3.267, 20.512], [5.236, 1.451, 20.484], [3.443, 5.064, 20.435], [7.943, 0.555, 21.106], [2.54, 2.367, 21.092], [0.748, 5.963, 21.08], [6.128, 4.162, 21.083], [4.34, 7.754, 21.092], [6.131, 8.656, 22.86], [0.737, 1.462, 22.868], [7.93, 5.062, 22.851], [4.331, 3.264, 22.853], [2.537, 6.858, 22.851], [7.027, 2.357, 23.472], [1.63, 4.166, 23.484], [8.839, 7.75, 23.462], [5.235, 5.96, 23.482], [3.427, 0.556, 23.48], [5.232, 1.455, 25.594], [8.814, 3.258, 25.616], [7.051, 6.858, 25.607], [3.432, 5.073, 25.609], [1.634, 8.652, 25.6], [7.954, 0.544, 25.615], [2.53, 2.387, 25.61], [0.732, 5.99, 25.643], [6.157, 4.156, 25.623], [4.349, 7.763, 25.624]]}}, {"contact_face": "(010)", "contact_strains_percent": [-5.7, -6.6], "area_angstrom2": 101.3, "formula": "Cd40Ge53Se25Te21Zr33", "electron_barrier_eV": -0.06, "hole_barrier_eV": 1.16, "interface_energy_J_per_m2": -0.04, "rough_electron_barriers_at_the_semiconductors_upper_and_lower_faces_from_the_field_in_its_middle_eV": [-0.41, 0.28], "k_mesh": [4, 4, 1], "largest_force_eV_per_angstrom": 0.037, "relaxation_settled": true, "thickest_mixed_layer_angstrom": 2.1, "contact_atoms": 86, "contact_atoms_over_3.6_angstrom_from_the_semiconductors": 64, "structure_from_the_learned_potential": {"lattice_angstrom": [[-9.0, 4.501, 0.0], [-4.5, -9.002, 0.0], [0.834, -0.924, 41.437]], "species": ["Ge", "Ge", "Ge", "Ge", "Ge", "Ge", "Ge", "Ge", "Ge", "Ge", "Ge", "Ge", "Ge", "Ge", "Ge", "Ge", "Zr", "Zr", "Zr", "Zr", "Zr", "Zr", "Zr", "Zr", "Se", "Se", "Se", "Se", "Se", "Se", "Te", "Cd", "Cd", "Cd", "Cd", "Cd", "Te", "Te", "Te", "Te", "Te", "Cd", "Cd", "Cd", "Cd", "Cd", "Se", "Se", "Se", "Se", "Se", "Cd", "Cd", "Cd", "Cd", "Cd", "Te", "Te", "Te", "Te", "Te", "Cd", "Cd", "Cd", "Cd", "Cd", "Se", "Se", "Se", "Se", "Se", "Cd", "Cd", "Cd", "Cd", "Cd", "Te", "Te", "Te", "Te", "Te", "Cd", "Cd", "Cd", "Cd", "Cd", "Se", "Se", "Se", "Se", "Se", "Cd", "Cd", "Cd", "Cd", "Cd", "Te", "Te", "Te", "Te", "Te", "Cd", "Cd", "Zr", "Cd", "Cd", "Cd", "Se", "Ge", "Se", "Ge", "Se", "Se", "Ge", "Ge", "Ge", "Zr", "Zr", "Zr", "Zr", "Zr", "Zr", "Zr", "Zr", "Ge", "Ge", "Ge", "Ge", "Ge", "Ge", "Ge", "Ge", "Ge", "Ge", "Ge", "Ge", "Ge", "Ge", "Ge", "Ge", "Zr", "Zr", "Zr", "Zr", "Zr", "Zr", "Zr", "Zr", "Ge", "Ge", "Ge", "Ge", "Ge", "Ge", "Ge", "Ge", "Ge", "Ge", "Ge", "Ge", "Ge", "Ge", "Ge", "Ge", "Zr", "Zr", "Zr", "Zr", "Zr", "Zr", "Zr", "Zr"], "cartesian_positions_angstrom": [[-10.366, -4.722, -18.096], [-5.874, -6.979, -18.089], [-9.248, 3.152, -18.087], [-6.992, -3.601, -18.092], [-12.62, -3.596, -18.09], [-6.989, 2.02, -18.085], [-8.119, -5.857, -18.08], [-8.113, -0.222, -18.085], [-9.244, -2.468, -18.084], [-4.747, -4.722, -18.057], [-11.494, -1.342, -18.06], [-2.5, -0.228, -18.051], [-10.373, 0.91, -18.05], [-4.744, 0.892, -18.051], [-5.869, -1.348, -18.048], [-3.624, -2.47, -18.022], [-12.054, -5.305, -15.907], [-4.214, -6.426, -15.889], [-8.659, -4.157, -15.892], [-7.552, -7.547, -15.862], [-5.355, -3.038, -15.878], [-9.76, -0.773, -15.87], [-1.932, -1.871, -15.845], [-6.427, 0.33, -15.829], [-5.264, -8.664, -14.732], [-9.809, -6.362, -14.765], [-8.666, 1.477, -14.742], [-10.939, -3.036, -14.726], [-7.55, -1.931, -14.706], [-6.462, -5.318, -14.672], [-3.062, -4.134, -14.333], [-4.292, -0.618, -13.797], [-6.506, 0.98, -12.57], [-7.039, -7.392, -12.612], [-2.18, -1.942, -12.245], [-11.168, -2.346, -12.041], [-8.665, -2.2, -11.044], [-4.748, -2.157, -11.082], [-8.759, 2.197, -11.001], [-4.693, -6.797, -11.013], [-4.594, 2.245, -10.809], [-4.543, -4.432, -9.372], [-9.05, -0.055, -9.262], [-8.985, -4.348, -9.276], [-8.942, 4.454, -9.266], [-4.496, -0.066, -9.193], [-11.223, -4.485, -7.798], [-11.314, 0.002, -7.85], [-6.735, -4.496, -7.808], [-6.782, -0.002, -7.773], [-2.208, -0.021, -7.808], [-6.75, 2.25, -6.324], [-11.251, -2.25, -6.324], [-6.75, -6.751, -6.324], [-6.75, -2.25, -6.324], [-2.25, -2.25, -6.324], [-4.5, 2.25, -4.631], [-9.0, -2.25, -4.631], [-4.5, -6.751, -4.631], [-4.5, -2.25, -4.631], [-9.0, 2.25, -4.631], [-9.0, -4.501, -2.94], [-9.0, 0.0, -2.94], [-4.5, -4.501, -2.94], [-4.5, 0.0, -2.94], [0.0, 0.0, -2.94], [-11.251, -4.501, -1.47], [-11.251, 0.0, -1.47], [-6.75, -4.501, -1.47], [-6.75, 0.0, -1.47], [-2.25, 0.0, -1.47], [-6.75, 2.25, 0.0], [-11.251, -2.25, 0.0], [-6.75, -6.751, 0.0], [-6.75, -2.25, 0.0], [-2.25, -2.25, 0.0], [-4.5, 2.25, 1.693], [-9.0, -2.25, 1.693], [-4.5, -6.751, 1.693], [-4.5, -2.25, 1.693], [-9.0, 2.25, 1.693], [-9.0, -4.501, 3.384], [-9.0, 0.0, 3.384], [-4.5, -4.501, 3.384], [-4.5, 0.0, 3.384], [0.0, 0.0, 3.384], [-11.251, -4.501, 4.854], [-11.251, 0.0, 4.854], [-6.75, -4.501, 4.854], [-6.75, 0.0, 4.854], [-2.25, 0.0, 4.854], [-6.75, 2.25, 6.324], [-11.251, -2.25, 6.324], [-6.75, -6.751, 6.324], [-6.75, -2.25, 6.324], [-2.25, -2.25, 6.324], [-4.507, 2.537, 8.032], [-8.988, -2.087, 8.131], [-4.52, -6.959, 8.012], [-4.521, -2.126, 8.129], [-8.979, 2.013, 8.047], [-13.159, -4.74, 9.642], [-5.039, 0.324, 9.642], [-6.768, -2.642, 9.888], [-9.76, -4.43, 9.886], [-7.97, 0.283, 10.098], [-5.679, -5.332, 9.999], [-11.263, -0.536, 10.606], [-11.736, -4.525, 11.817], [-1.708, -1.15, 11.812], [-8.379, -3.397, 11.902], [-5.048, -2.239, 11.931], [-7.276, -6.821, 11.91], [-6.122, 1.12, 12.013], [-9.571, -0.006, 12.272], [-3.923, -5.676, 12.262], [-8.423, 2.283, 13.047], [-6.178, -4.517, 13.045], [-7.286, -1.17, 13.065], [-5.036, -7.986, 13.058], [-9.49, -5.629, 13.077], [-3.897, -0.007, 13.091], [-10.655, -2.3, 13.117], [-2.81, -3.357, 13.119], [-6.719, 2.787, 15.273], [-7.858, 0.545, 15.271], [-5.584, -6.223, 15.282], [-8.967, 3.908, 15.304], [-6.724, -2.838, 15.3], [-5.607, -0.583, 15.303], [-7.831, -5.092, 15.311], [-10.083, -3.978, 15.317], [-12.338, -2.856, 15.308], [-4.466, 1.665, 15.302], [-10.106, 1.674, 15.314], [-8.97, -1.72, 15.32], [-2.215, 0.536, 15.32], [-4.48, -3.956, 15.321], [-11.224, -0.585, 15.318], [-3.357, -1.698, 15.332], [-9.537, -0.022, 17.541], [-5.038, -2.274, 17.556], [-3.911, -5.654, 17.536], [-11.783, -4.532, 17.55], [-8.402, -3.403, 17.553], [-7.278, -6.778, 17.547], [-1.661, -1.151, 17.557], [-6.162, 1.101, 17.529], [-10.66, -2.276, 18.479], [-6.155, -4.529, 18.492], [-5.032, -7.903, 18.488], [-8.41, 2.222, 18.488], [-9.531, -5.657, 18.481], [-3.913, -0.021, 18.486], [-2.787, -3.404, 18.492], [-7.287, -1.144, 18.483], [-8.977, -1.704, 20.189], [-4.471, -3.96, 20.205], [-12.346, -2.83, 20.192], [-6.721, 2.79, 20.19], [-7.848, -5.086, 20.192], [-2.224, 0.536, 20.195], [-10.102, 1.665, 20.2], [-5.598, -0.585, 20.193], [-10.097, -3.957, 21.128], [-5.599, -6.213, 21.13], [-8.97, 3.916, 21.125], [-7.849, 0.541, 21.134], [-4.473, 1.665, 21.127], [-3.35, -1.71, 21.148], [-11.222, -0.585, 21.147], [-6.728, -2.832, 21.124]]}, "structure_relaxed_in_r2scan": {"lattice_angstrom": [[-9.0, 4.501, 0.0], [-4.5, -9.002, 0.0], [0.833, -0.931, 41.396]], "species": ["Ge", "Ge", "Ge", "Ge", "Ge", "Ge", "Ge", "Ge", "Ge", "Ge", "Ge", "Ge", "Ge", "Ge", "Ge", "Ge", "Zr", "Zr", "Zr", "Zr", "Zr", "Zr", "Zr", "Zr", "Se", "Se", "Se", "Se", "Se", "Se", "Te", "Cd", "Cd", "Cd", "Cd", "Cd", "Te", "Te", "Te", "Te", "Te", "Cd", "Cd", "Cd", "Cd", "Cd", "Se", "Se", "Se", "Se", "Se", "Cd", "Cd", "Cd", "Cd", "Cd", "Te", "Te", "Te", "Te", "Te", "Cd", "Cd", "Cd", "Cd", "Cd", "Se", "Se", "Se", "Se", "Se", "Cd", "Cd", "Cd", "Cd", "Cd", "Te", "Te", "Te", "Te", "Te", "Cd", "Cd", "Cd", "Cd", "Cd", "Se", "Se", "Se", "Se", "Se", "Cd", "Cd", "Cd", "Cd", "Cd", "Te", "Te", "Te", "Te", "Te", "Cd", "Cd", "Zr", "Cd", "Cd", "Cd", "Se", "Ge", "Se", "Ge", "Se", "Se", "Ge", "Ge", "Ge", "Zr", "Zr", "Zr", "Zr", "Zr", "Zr", "Zr", "Zr", "Ge", "Ge", "Ge", "Ge", "Ge", "Ge", "Ge", "Ge", "Ge", "Ge", "Ge", "Ge", "Ge", "Ge", "Ge", "Ge", "Zr", "Zr", "Zr", "Zr", "Zr", "Zr", "Zr", "Zr", "Ge", "Ge", "Ge", "Ge", "Ge", "Ge", "Ge", "Ge", "Ge", "Ge", "Ge", "Ge", "Ge", "Ge", "Ge", "Ge", "Zr", "Zr", "Zr", "Zr", "Zr", "Zr", "Zr", "Zr"], "cartesian_positions_angstrom": [[-10.354, -4.715, -18.098], [-5.856, -6.966, -18.096], [-9.234, 3.167, -18.097], [-6.985, -3.59, -18.11], [-12.602, -3.586, -18.095], [-6.977, 2.033, -18.098], [-8.107, -5.845, -18.098], [-8.109, -0.212, -18.093], [-9.234, -2.459, -18.09], [-4.731, -4.711, -18.08], [-11.483, -1.329, -18.061], [-2.486, -0.212, -18.062], [-10.364, 0.922, -18.063], [-4.732, 0.906, -18.045], [-5.86, -1.331, -18.063], [-3.613, -2.457, -18.027], [-12.041, -5.294, -15.911], [-4.201, -6.415, -15.893], [-8.645, -4.156, -15.902], [-7.522, -7.508, -15.864], [-5.358, -3.036, -15.898], [-9.752, -0.758, -15.869], [-1.903, -1.87, -15.856], [-6.443, 0.35, -15.834], [-5.228, -8.65, -14.752], [-9.786, -6.358, -14.765], [-8.667, 1.489, -14.733], [-10.922, -3.032, -14.707], [-7.549, -1.931, -14.724], [-6.442, -5.288, -14.677], [-3.057, -4.123, -14.353], [-4.254, -0.615, -13.903], [-6.476, 0.822, -12.556], [-7.147, -7.443, -12.618], [-2.193, -1.874, -12.268], [-11.198, -2.374, -11.998], [-8.674, -2.2, -11.037], [-4.738, -2.197, -11.025], [-8.77, 2.198, -10.995], [-4.737, -6.802, -10.998], [-4.639, 2.279, -10.756], [-4.522, -4.452, -9.332], [-9.049, -0.039, -9.256], [-8.974, -4.336, -9.231], [-8.956, 4.448, -9.26], [-4.495, -0.059, -9.198], [-11.236, -4.48, -7.775], [-11.299, -0.006, -7.812], [-6.726, -4.498, -7.774], [-6.783, -0.004, -7.753], [-2.21, -0.021, -7.781], [-6.75, 2.25, -6.324], [-11.251, -2.25, -6.324], [-6.75, -6.751, -6.324], [-6.75, -2.25, -6.324], [-2.25, -2.25, -6.324], [-4.5, 2.25, -4.631], [-9.0, -2.25, -4.631], [-4.5, -6.751, -4.631], [-4.5, -2.25, -4.631], [-9.0, 2.25, -4.631], [-9.0, -4.501, -2.94], [-9.0, 0.0, -2.94], [-4.5, -4.501, -2.94], [-4.5, 0.0, -2.94], [0.0, 0.0, -2.94], [-11.251, -4.501, -1.47], [-11.251, 0.0, -1.47], [-6.75, -4.501, -1.47], [-6.75, 0.0, -1.47], [-2.25, 0.0, -1.47], [-6.75, 2.25, 0.0], [-11.251, -2.25, 0.0], [-6.75, -6.751, 0.0], [-6.75, -2.25, 0.0], [-2.25, -2.25, 0.0], [-4.5, 2.25, 1.693], [-9.0, -2.25, 1.693], [-4.5, -6.751, 1.693], [-4.5, -2.25, 1.693], [-9.0, 2.25, 1.693], [-9.0, -4.501, 3.384], [-9.0, 0.0, 3.384], [-4.5, -4.501, 3.384], [-4.5, 0.0, 3.384], [0.0, 0.0, 3.384], [-11.251, -4.501, 4.854], [-11.251, 0.0, 4.854], [-6.75, -4.501, 4.854], [-6.75, 0.0, 4.854], [-2.25, 0.0, 4.854], [-6.75, 2.25, 6.324], [-11.251, -2.25, 6.324], [-6.75, -6.751, 6.324], [-6.75, -2.25, 6.324], [-2.25, -2.25, 6.324], [-4.505, 2.495, 8.038], [-9.001, -2.154, 8.054], [-4.518, -6.954, 7.997], [-4.554, -2.191, 8.144], [-8.971, 1.999, 8.078], [-12.927, -4.73, 9.6], [-5.112, 0.287, 9.66], [-6.868, -2.673, 9.894], [-9.789, -4.391, 9.881], [-7.956, 0.185, 10.108], [-5.523, -5.25, 9.998], [-11.244, -0.49, 10.6], [-11.739, -4.495, 11.911], [-1.694, -1.129, 11.839], [-8.397, -3.395, 11.931], [-5.034, -2.236, 11.91], [-7.262, -6.814, 11.97], [-6.092, 1.144, 12.071], [-9.543, 0.006, 12.278], [-3.903, -5.656, 12.275], [-8.395, 2.286, 13.043], [-6.16, -4.519, 13.008], [-7.26, -1.155, 13.043], [-5.037, -7.949, 13.072], [-9.488, -5.634, 13.082], [-3.892, -0.003, 13.084], [-10.652, -2.271, 13.127], [-2.794, -3.348, 13.101], [-6.708, 2.794, 15.297], [-7.844, 0.551, 15.272], [-5.579, -6.208, 15.288], [-8.958, 3.92, 15.302], [-6.707, -2.829, 15.285], [-5.593, -0.577, 15.31], [-7.824, -5.076, 15.317], [-10.076, -3.966, 15.313], [-12.334, -2.833, 15.318], [-4.457, 1.674, 15.312], [-10.094, 1.683, 15.312], [-8.955, -1.708, 15.315], [-2.21, 0.545, 15.337], [-4.466, -3.949, 15.318], [-11.215, -0.574, 15.313], [-3.349, -1.69, 15.332], [-9.527, -0.013, 17.552], [-5.028, -2.264, 17.565], [-3.902, -5.638, 17.552], [-11.774, -4.523, 17.561], [-8.393, -3.394, 17.556], [-7.268, -6.767, 17.562], [-1.649, -1.141, 17.57], [-6.153, 1.106, 17.539], [-10.649, -2.265, 18.435], [-6.145, -4.516, 18.455], [-5.02, -7.894, 18.443], [-8.4, 2.23, 18.442], [-9.524, -5.647, 18.439], [-3.903, -0.013, 18.448], [-2.776, -3.394, 18.453], [-7.279, -1.138, 18.444], [-8.969, -1.7, 20.17], [-4.459, -3.95, 20.184], [-12.333, -2.826, 20.167], [-6.71, 2.793, 20.164], [-7.839, -5.082, 20.164], [-2.211, 0.54, 20.168], [-10.091, 1.672, 20.174], [-5.587, -0.582, 20.166], [-10.087, -3.955, 21.058], [-5.587, -6.208, 21.061], [-8.962, 3.92, 21.058], [-7.838, 0.545, 21.072], [-4.46, 1.662, 21.059], [-3.338, -1.7, 21.09], [-11.212, -0.575, 21.077], [-6.717, -2.825, 21.055]]}}], "notes_on_the_results": {"notes": ["in cells 1 and 2 the two interfaces together are rich in the semiconductor's anions, as the search could choose among a face's endings and add atoms; a real contact with fewer to draw on could have another barrier", "at electron barriers under 0.14 eV the Fermi level is inside r²SCAN's own conduction band, whose electrons may hold the barrier up", "in 1 of its 2 cells the two crystals have mixed, so the interface isn't abrupt: the barrier there is that of the mixed layer found, and not of the contact's own crystal and face, and the interface energy includes the heat of that reaction, as far as this thin cell and short search let it go", "the search could add or remove atoms at the chemical potentials given, as if from a reservoir, and the interface energy includes what that gained; had the two crystals been their only source, with pure elements left over or the alloy's proportions shifted, the same cells would give 0.93 J/m², or less if those elements reacted in turn", "along (001) this ordered alloy is a stack of pure planes, and the search tried only three of each face's four endings, so which parent compound's layer meets the contact, and a surplus of up to a plane, may come from that limit or from only a slight preference"]}, "run_times": ["structure search with the learned potential PET-MAD, 2 runs (143 to 172 atoms): 957 to 1,154 s each on 16 vCPUs (AMD EPYC).", "r²SCAN relaxation in our DFT code (143 atoms): 450 s on 16 vCPUs (AMD EPYC).", "r²SCAN single point in our DFT code (143 atoms): 905 s on 60 vCPUs (AMD EPYC).", "r²SCAN relaxation in our DFT code (172 atoms): 302 s on 60 vCPUs (AMD EPYC).", "r²SCAN single point in our DFT code (172 atoms): 307 s on 60 vCPUs (AMD EPYC)."]}